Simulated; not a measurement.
{"formula": "Li3TaO4", "space_group": "C2/c", "property": "barrier to an ion's migration", "of": {"ion": "Li", "charge": 1, "mechanism": "interstitial", "path": "the easiest"}, "method": {"name": "r²SCAN in a supercell, on paths from nudged elastic bands in the learned potential PET-MAD", "program": "The DFT code, with UPET 0.3.1 and ASE 3.30 for the paths", "known_error": "For insulators' own interstitials we have compared only four barriers with measurements, and plain r²SCAN was 0.2 to 0.4 eV too low for F in three fluorites, and 0.06 for Ag in AgBr."}, "notes": ["The barrier is the least energy, above the lowest form of one isolated interstitial, at which the hops that were found join into an endless path. The energy to make the interstitial, its binding to other defects, and zero-point motion are left out.", "The supercell has 64 atoms and repeats every 8.5 Å, with the crystal's lattice held. The interstitial is made by adding Li⁺, against a uniform background charge, so no polaron goes with it.", "The potential's own values, the hops' lengths, the neighbours at the saddle and the size corrections come from structures that the learned potential PET-MAD relaxed and DFT didn't. The potential was trained on r²SCAN, and has no notion of charge.", "Each energy has its own size correction, for the strain between the defect and its periodic copies, which the potential finds in a cell of 256 atoms.", "Fixed settings of the search for hops, unless a run says otherwise: BFGS relaxes the defect's forms to 0.015 eV/Å or for 150 steps, whichever comes first. A band starts with 5 to 9 images between its ends, and has springs of 1 eV/Å² and the improved tangent. FIRE moves it to 0.3 eV/Å or for 25 steps, and then, with its top image climbing and looser limits for the others, to 0.04 eV/Å or for 80 steps. A band that passes a resting place is split there. A top image that hasn't settled is then moved on its own, by BFGS. A hop is given up if its ends relax to other places, if over 0.12 eV/Å is left on its top image, or if an atom jumps over 2.2 Å between images. In a larger cell BFGS relaxes each form and saddle to 0.01 eV/Å or for 110 steps, with a saddle kept from moving along its band. Any band still running 120 minutes into the search is stopped, and so is any relaxation at 180 minutes.", "Fixed settings of DFT's correction of a hop: it takes up to 10 quasi-Newton steps, which start from the potential's force constants and move no atom over 0.2 Å. They end once the next is predicted to change the energy by under 0.02 eV, or 0.06 after the last that is allowed, and that change is added. A saddle whose first forces reach 0.15 eV/Å (rms) is also tested by a step off it.", "The values leave out spin–orbit coupling.", "The remaining notes are on the crystal's structure and ground state.", "In a wide-gap oxide of Ti, V, Nb, Ta, Mo or W, the gap in r²SCAN is typically 0 to 15% below the measured edge of absorption, by our tests."], "caution": "Some of these results are doubtful; see the notes after them.", "values": {"barrier_eV": 0.36, "path_crosses_the_crystal": "in the ab plane", "hops_calculated_in_DFT": [{"between": "form A and form B", "atoms_move_by_Å": [1.81, 1.74], "saddle_above_the_lowest_form_eV": 0.29}, {"between": "form A and form B", "atoms_move_by_Å": [1.88, 1.79], "saddle_above_the_lowest_form_eV": 0.36}], "energy_above_the_lowest_form_eV": {"form A": 0.0, "form B": 0.19}, "neighbours_of_the_ion_that_moves_farthest": {"at_the_limiting_saddle": "3 O at 1.79 to 1.84 Å and 4 Li at 2.30 to 2.41 Å", "nearest_other_atom_there": "O at 2.69 Å", "nearest_O_there_had_they_not_moved": "1.77 to 1.84 Å"}, "size_correction_in_the_barrier_eV": -0.01, "by_the_learned_potential_alone": {"barrier_eV": 0.34, "energies_along_the_limiting_hop_without_size_correction_eV": [0.0, 0.08, 0.25, 0.35, 0.31, 0.22, 0.19], "limiting_hop_bows_by_Å": 0.0}}, "structure": {"cell": {"a": 8.481, "b": 8.495, "c": 9.28, "beta": 117.08}, "sites": [["Li", "8f", 0.0411, 0.1021, 0.1251], ["Li", "8f", 0.1809, 0.3767, 0.3636], ["Li", "8f", 0.1868, 0.1186, 0.8863], ["Ta", "8f", 0.0796, 0.3583, 0.6248], ["O", "8f", 0.0578, 0.3905, 0.1126], ["O", "8f", 0.0605, 0.1373, 0.6178], ["O", "8f", 0.1657, 0.3761, 0.8625], ["O", "8f", 0.1956, 0.1249, 0.3678]], "relaxed_in": "r²SCAN", "starting_structure": "a measured one from the Crystallography Open Database"}, "ground_state": {"method": "r²SCAN", "program": "dft", "energy_above_hull_meV_per_atom": 0, "magnetic_order": "none"}, "notes_on_the_results": {"notes": ["As the potential relaxes it, without DFT, the interstitial can rest in several forms. Form A is at (0.50, 0.24, 0.75), with 4 O at 1.86 to 1.91 Å and 4 Li at 2.24 to 2.28 Å. Form B, which is 0.19 eV higher, is at (0.13, 0.00, 0.01), with 4 O at 1.83 to 1.92 Å and 4 Li at 2.13 to 2.28 Å. Form C, which is 0.36 eV higher, is at (0.50, 0.50, 0.25), with 4 O at 1.85 to 1.89 Å and 4 Li at 2.17 Å.", "For the lowest interstitial, the limiting saddle, the other form and the other saddle, DFT's energy is that of a structure which the potential relaxed and DFT didn't, since DFT's forces on it were already small.", "On the potential's interstitial and saddle, r²SCAN found forces of 0.10 eV/Å (rms), so small that the energy to be gained by relaxing was only estimated.", "Joining hops into one network in all three directions takes 0.52 eV, by a calculation that rests partly on structures which only the potential relaxed.", "In the supercell the potential has 0.35 eV for the saddle that limits its own easiest path, and on the same structures, with no atom moved, a second potential, PET-OMat, has 0.40 eV.", "The search follows a limited number of forms and hops, and can miss a lower path. Of 11 candidate hops, 7 were followed to a saddle, and 3 of those proved to be several hops in a row."]}, "run_times": {"this_property": ["The learned potential PET-MAD, relaxations and nudged elastic bands for an interstitial's hops (65 atoms, at least 7 paths, minima and saddles relaxed again with 257 atoms): 5.8 min on 16 vCPUs (AMD EPYC).", "The learned potential PET-MAD, finite-difference Hessian to precondition DFT's steps, 4 runs (65 atoms): 73 to 82 s each on 4 vCPUs (AMD EPYC), summing to 5.0 min.", "r²SCAN single point, 4 runs (65 atoms, 1 k-point, charged cell): 16 to 17 s each on 4 vCPUs (Intel Xeon), summing to 65 s.", "Together these used 2.0 vCPU-hours."]}}